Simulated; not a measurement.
{"formula": "Na2MnGeBr6", "space_group": "R3", "property": "relaxed structure and formation energy", "method": {"name": "r²SCAN+U+rVV10 (U = 1.7 eV on Mn)", "program": "dft", "known_error": "On oxides and halides with a U in our tests, it missed measured formation enthalpies by 0.03 eV per atom and volumes by 2% on average. Its competing phases and elements may have used any of our builds. Put on one zero, their energies agreed within 0.13 meV per atom in nine of ten, but about one magnetic run in fifty ended in another state."}, "notes": ["A learned potential took the relaxation's first steps, and DFT finished it. No distortion of lower symmetry was looked for, except any that an order of spins or orbitals brings, so the crystal may be unstable against one.", "The hull is built from a list of measured and predicted phases of these elements, in the same method. Most of those were relaxed by a learned potential and then loosely by DFT, which in a few left the potential's cell as it was.", "The energies of the metals with a U, and of O₂, F₂ and Cl₂, each have a shift that is fitted to measured formation enthalpies.", "A label such as Na1 counts that element's sites, in the structure's order.", "Our list of phases has no other structure of this formula, so none was compared.", "Its gap is called direct or indirect in the zone of the magnetic cell, which is twice as large as the crystal's primitive cell and folds its bands.", "In our tests on five chlorides and bromides, the gap in r²SCAN with a U was up to 1.5 eV too narrow.", "r²SCAN+U+rVV10 can choose the wrong magnetic order, or give one to a crystal that really has none."], "values": {"formation_energy_eV_per_atom": -1.228, "energy_above_hull_meV_per_atom": 39, "band_gap_eV": 3.1, "gap_is_direct": false, "least_direct_gap_eV": 3.16, "density_g_per_cm3": 3.91, "volume_Å3_per_atom": 27.73, "magnetic_order": "antiferromagnetic", "kind_of_order_is_decided_in_this_method": true, "net_moment_μB_per_formula_unit": 0.0, "dimensions_of_bonding": 3, "is_polar": true, "nearest_neighbours_Å": {"Mn–Br": 2.64, "Ge–Br": 2.73, "Na–Br": 2.86}, "neighbours": {"Na1": "6 Br (3 at 2.89 and 3 at 2.96 Å) [NaBr₆ octahedron, angles 81 to 104°]", "Na2": "6 Br (3 at 2.86 and 3 at 2.99 Å) [NaBr₆ octahedron, angles 78 to 104°]", "Mn": "6 Br (3 at 2.64 and 3 at 2.77 Å) [MnBr₆ octahedron, angles 85 to 95°]", "Ge": "6 Br (3 at 2.73 and 3 at 2.91 Å) [GeBr₆ octahedron, angles 85 to 96°]", "Br1": "1 Mn at 2.64 Å, 2 Na at 2.86 and 2.96 Å and 1 Ge at 2.91 Å", "Br2": "1 Ge at 2.73 Å, 1 Mn at 2.77 Å and 2 Na at 2.89 and 2.99 Å"}, "shortest_distances_of_other_pairs_Å": {"Na–Ge": 3.74, "Na–Mn": 3.79}, "lowest_mixture_of_other_formulas": [{"formula": "NaBr", "space_group": "Fm-3m", "share_of_atoms": 0.4, "formation_energy_eV_per_atom": -1.8, "structure_is_from": "the Materials Project"}, {"formula": "GeBr2", "space_group": "P2_1/c", "share_of_atoms": 0.3, "formation_energy_eV_per_atom": -0.563, "structure_is_from": "the Materials Project"}, {"formula": "MnBr2", "space_group": "P-3m1", "share_of_atoms": 0.3, "formation_energy_eV_per_atom": -1.259, "structure_is_from": "the Materials Project"}], "energy_above_that_mixture_meV_per_atom": 39}, "structure": {"cell": {"a": 7.108, "c": 19.017}, "sites": [["Na", "3a", 0, 0, 0], ["Na", "3a", 0, 0, 0.4957], ["Mn", "3a", 0, 0, 0.6951], ["Ge", "3a", 0, 0, 0.1967], ["Br", "9b", 0.0008, 0.3679, 0.434], ["Br", "9b", 0.0439, 0.6957, 0.2708]], "relaxed_in": "r²SCAN+U+rVV10 (U = 1.7 eV on Mn)", "before_relaxation": {"source": "a calculated one from the Alexandria database", "space_group": "R3", "cell": {"a": 7.235, "c": 19.244}, "sites": [["Na", "3a", 0, 0, 0], ["Na", "3a", 0, 0, 0.4951], ["Mn", "3a", 0, 0, 0.6996], ["Ge", "3a", 0, 0, 0.2011], ["Br", "9b", 0.0029, 0.3772, 0.4362], ["Br", "9b", 0.0535, 0.7039, 0.2741]]}}, "notes_on_the_results": {"notes": ["Through its 6 Br, Na1 shares a face with 1 Ge, edges with 3 Mn, and corners with 6 Na (Na–Br–Na 124 to 126°) and 3 Ge. Through its 6 Br, Na2 shares a face with 1 Mn, edges with 3 Ge, and corners with 6 Na (Na–Br–Na 124 to 126°) and 3 Mn. Through its 6 Br, Mn shares a face with 1 Na, edges with 3 Na, and corners with 3 Na and 6 Ge. Through its 6 Br, Ge shares a face with 1 Na, edges with 3 Na, and corners with 3 Na and 6 Mn.", "The formation energy is relative to bcc Na, Mn's fitted energy, diamond Ge and solid Br₂.", "Occupations of the d shells' natural orbitals, out of 1 for each spin, with U = 1.7 eV on Mn: Mn, majority 1.00 × 3, 0.99 × 2 and minority 0.10 × 2, 0.03, 0.02 × 2."]}, "run_times": {"relaxation_and_ground_state": ["The learned potential PET-OMat, first guess at the structure, which DFT may not use (10 atoms): 7 s on 4 vCPUs (AMD EPYC).", "r²SCAN+U+rVV10 single point, 3 runs (10 atoms, spin-polarised): from 16 s (50 k-points, light settings) to 23 s (50 k-points) on 4 vCPUs (Intel Xeon), summing to 58 s.", "r²SCAN+U+rVV10 single point, 6 runs (spin-polarised): from 6 s (20 atoms, 25 k-points, light settings) to 86 s (20 atoms, 100 k-points) on 16 vCPUs (Intel Xeon), summing to 2.6 min.", "r²SCAN+U+rVV10 relaxation (10 atoms, 50 k-points, spin-polarised, 7 steps): 18 s on 16 vCPUs (Intel Xeon).", "r²SCAN+U+rVV10 single point with band energies, 2 runs (20 atoms, 100 k-points, spin-polarised): 95 s (bands at 43 k-points) and 1.9 min (bands at 89 k-points) on 16 vCPUs (Intel Xeon).", "Together these used 1.8 vCPU-hours."]}}